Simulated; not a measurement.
{"formula": "Bi2S6O21", "space_group": "P-1", "property": "point defect", "of": {"defect": "La on Bi's site", "site": ["Bi", "2i", 0.0906, 0.0944, 0.2668]}, "method": {"name": "r²SCAN+rVV10 supercell at one k-point, searched from several starting structures in PBEsol, corrected for its size, and set against HSE06's band edges", "program": "VASP 6.6.1, with our DFT code for the band edges and the permittivity, and pydefect 0.10.1 for the correction"}, "notes": ["Charges from +2 to −2 were calculated, in a supercell of 116 atoms whose images lie 11.7 Å apart. There, at one mean-value k-point, away from Γ, VASP relaxed 18 defect structures with PBEsol, and then, with r²SCAN+rVV10, the best at each charge that the defect held. A relaxation stops, often at its first step in the second functional, once it is predicted to gain under 4 meV more in the first or 8 meV in the second, and that gain is counted. One that runs out of steps may have up to 50 meV left. The size correction (after Kumagai and Oba) uses a static permittivity of 10.0 to 16.1 by axis. Of two sites it is on the one that is lowest at a charge of 0, by 0.18 eV in PBEsol. Its other charges were started only there, and on another site its levels may differ.", "An electron that might trap itself beside it wasn't sought. This La has its usual valence at a charge of 0, so at −2 the last electrons may be trapped on the host's atoms beside it. Only the nearest neighbours are listed, so longer bonds may be left out.", "The remaining notes are on the crystal's structure and ground state.", "A crystal with this formula and space group has been made, but this one began from another, predicted structure, and needn't have the same arrangement of atoms.", "Without spin–orbit coupling, a wide gap in r²SCAN+rVV10 of an oxide of Bi is typically within about 10% of the measured edge of absorption.", "With spin–orbit coupling a gap in r²SCAN+rVV10 is usually too narrow, so it needn't be nearer the real one than the gap without."], "caution": "Some of these results are doubtful; see the notes after them.", "values": {"stable_charges": null, "transition_levels": null, "formation_energy_with_fermi_level_at_valence_band_top_eV": null, "formation_energy_with_fermi_level_in_mid_gap_eV": null}, "structure": {"cell": {"a": 6.54, "b": 10.185, "c": 11.474, "alpha": 91.13, "beta": 97.35, "gamma": 94.39}, "sites": [["Bi", "2i", 0.0906, 0.0944, 0.2668], ["Bi", "2i", 0.3416, 0.4136, 0.7239], ["S", "2i", 0.0838, 0.8098, 0.4493], ["S", "2i", 0.1296, 0.446, 0.2349], ["S", "2i", 0.1658, 0.1698, 0.9296], ["S", "2i", 0.2218, 0.6736, 0.9089], ["S", "2i", 0.4247, 0.0672, 0.7746], ["S", "2i", 0.4673, 0.702, 0.5419], ["O", "2i", 0.0169, 0.5118, 0.6894], ["O", "2i", -0.0118, 0.0975, 0.8615], ["O", "2i", 0.0052, 0.4216, 0.1068], ["O", "2i", 0.029, 0.7978, 0.5672], ["O", "2i", 0.0706, 0.2474, 0.6423], ["O", "2i", 0.166, 0.9414, 0.4234], ["O", "2i", 0.1878, 0.7776, 0.8245], ["O", "2i", 0.1698, 0.165, 0.0545], ["O", "2i", 0.2127, 0.3225, 0.2698], ["O", "2i", 0.2107, 0.302, 0.8885], ["O", "2i", 0.2477, 0.7121, 0.0296], ["O", "2i", 0.2681, 0.7153, 0.4406], ["O", "2i", 0.2396, 0.0076, 0.7032], ["O", "2i", 0.2905, 0.5474, 0.2191], ["O", "2i", 0.3686, 0.5831, 0.8756], ["O", "2i", 0.381, 0.6272, 0.6325], ["O", "2i", 0.4115, 0.0191, 0.2044], ["O", "2i", 0.364, 0.0869, 0.9072], ["O", "2i", 0.4058, 0.3741, 0.5253], ["O", "2i", 0.4472, 0.1668, 0.4233], ["O", "2i", 0.5107, 0.803, 0.2637]], "relaxed_in": "r²SCAN+rVV10", "starting_structure": "a calculated one from the Alexandria database"}, "ground_state": {"method": "r²SCAN+rVV10", "program": "our DFT code", "energy_above_hull_meV_per_atom": 0, "magnetic_order": "none"}, "notes_on_the_results": {"notes": ["The band edges are HSE06's, by our DFT code, 6.0 eV apart. Aligned by the mean electrostatic potential, HSE06's valence-band top lies 0.75 eV below r²SCAN+rVV10's, and its conduction-band bottom 0.34 eV above r²SCAN+rVV10's, whose gap is 4.92 eV with the supercell's settings. These values leave out spin–orbit coupling, which narrows the ground state's gap by 1.12 eV. Unless it is said below, a deep level stays put while those edges move, so its depth changes by that edge's shift.", "The defect's levels aren't settled, since at a charge of +2 a run didn't finish or didn't settle.", "The study goes on without counting those runs of the defect, so none of the numbers below is settled. That leaves no calculated state at a charge of +2, though one there may be stable. It may lie far lower, so any formation energy below may be far too high, and any charge beyond those that were calculated is a guess. As the Fermi level rises through the gap, the defect's charge goes from +1 to 0, then −2. (+1/0) lies 1.02 eV above the valence-band top and 5.00 eV below the conduction-band bottom: its hole traps itself on a pair of O that were 2.41 Å apart. That comes from the closed shell's own orbital, counted from the band edge, which avoids the self-interaction that spreads such a carrier. This level moves with that edge, so HSE06's shift is no part of its depth. This study doesn't try the perfect crystal, which may trap a hole as deeply by itself. (0/−2) lies 3.68 eV above the valence-band top and 2.34 eV below the conduction-band bottom. It takes more than one electron at once (negative U), and there the charge −1 lies 0.76 eV higher.", "At a charge of 0, it has 9 O at 2.42 to 2.71 Å, where Bi had 9 O at 2.39 to 2.80 Å. At a charge of −2, it has 9 O at 2.40 to 2.63 Å, where Bi had 9 O at 2.39 to 2.80 Å, and 2 O atoms have moved 1.1 to 1.3 Å off their sites. At a charge of +1 the defect has the trapped hole. It is shared by two O, which close from 2.41 to 2.29 Å and hold 61% and 24% of its orbital.", "Formation energy, not settled: −0.04 eV with the Fermi level in mid-gap (−1.07 eV at the valence-band top and −4.71 eV at the conduction-band bottom), under the conditions of growth that favour the defect most, with chemical potentials, counted from the elements at 0 K, of −12.43 eV for La and −4.83 eV for Bi, in equilibrium with solid La₂S₆O₂₁ (structure by analogy). Where the energy is below zero, the defect would form until it had moved the Fermi level.", "At a charge of +1 the defect can capture an electron from the conduction-band bottom, which frees 5.00 eV. Its luminescence isn't settled, since its levels aren't, so these numbers are only for information. The atoms then move, by 4.2 amu^½ Å in mass-weighted distance, and give 1.57 eV to phonons, so the emission peaks at 3.42 eV. Of that relaxation, 0.44 eV is the correction for the cell's size, mostly for the ions' polarisation beyond it. The motion and its forces are only those within the cell. By the forces that set off that motion, the phonons' mean energy is 77 meV, and so the Huang–Rhys factor is 20. That makes the band 0.82 eV wide at half its height in the cold, and 0.86 eV at 300 K. The two states' parabolas cross 1.9 eV up, which is the classical barrier to capture without light. Any error in HSE06's gap passes into these energies.", "At a charge of +2 at least one starting structure didn't settle, or rearranged the whole cell, and is left out. Where La has a partly filled d or f shell, its levels are less sure, since r²SCAN misplaces such a shell.", "The remaining notes are on the crystal's structure and ground state.", "The crystal's relaxation moved far from the starting structure.", "The crystal's strongest bonds, judged by their lengths, formed layers before its relaxation, and now form a three-dimensional network.", "The ground state's band edges weren't searched for again with spin–orbit coupling, so its gap with that may be too wide."], "on_the_method": {"known_error": "This sort of defect wasn't checked systematically, but donors' levels deeper than 0.1 eV were 0.4 eV from measured ones on average, and anion vacancies' 0.6 eV; formation energies were 0.5 eV off for Schottky and Frenkel pairs, nearly all in halides, and a like calculation of neutral oxygen vacancies was 0.8 eV off."}}, "run_times": {"this_property": ["Our DFT code, r²SCAN single point, 2 runs (58 atoms): 14 s (16 k-points) and 39 s (60 k-points) on 16 vCPUs (AMD EPYC).", "Our DFT code, r²SCAN single point with band energies, 2 runs (58 atoms, 16 k-points): 20 s (bands at 14 k-points) and 51 s (bands at 63 k-points) on 16 vCPUs (AMD EPYC).", "Our DFT code, HSE06 single point with band energies (58 atoms, 8 k-points, bands at 1 k-point): 5.6 min on 32 vCPUs (AMD EPYC).", "Our DFT code, r²SCAN single point with band energies (58 atoms, 32 k-points, bands at 4 k-points): 27 s on 16 vCPUs (AMD EPYC).", "Our DFT code, r²SCAN DFPT Γ-point phonons, permittivity and Born charges with their ground state (58 atoms, 16 k-points, further k-points of its own for the field's response): 5.2 min on 16 vCPUs (AMD EPYC).", "pydefect, finite-size charge corrections, 21 runs: 2 to 10 s each on 4 vCPUs, summing to 1.7 min.", "Its runs, timed or not, include those on the perfect crystal, and any on an element, but not those behind its hull of competing phases."]}}